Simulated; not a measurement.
{"step": "CH3C(O)CH2O* + O* → CH2C(O)CH2O* + OH*", "face": "Cu(111)", "about": "Part of a network of reactions for the thermal atomic layer deposition of Cu on itself. The slab was cut from the crystal at rev-vdW-DF2's lattice (a = 3.608 Å), and is 6.2 Å thick, with its lowest 50% of atoms held. In rev-vdW-DF2's tests of this slab with Cl, CO and an adatom, a finer k-mesh than the energies' moved an energy of adsorption by up to 0.02 eV (1.4%), a wider cell (where the site was the same) by 0.03 eV (2.2%), and more held layers by 0.04 eV (3.0%), where the percentages are of those energies' mean size.", "method": "Plane-wave PAW DFT in our DFT code. rev-vdW-DF2 made the structures and vibrations, from starts that learned potentials proposed, and r²SCAN+rVV10, optB88-vdW and RPBE are single points on those structures. optB88-vdW is close kin to rev-vdW-DF2, so their agreement shows little, and RPBE has no dispersion, so it binds large fragments too weakly. A star marks what is adsorbed. Each fragment is alone in its cell on a clean face, where a film that grows is crowded and rough. Energies are electronic, with no zero-point energy unless they say so. The slab is Cu64, with its lowest 32 atoms held, in a cell of 0.90 nm² by 25 Å, with a dipole correction. Its k-mesh is 2×2 shifted for structures and 4×4 shifted for energies, which are extrapolated from a Gaussian smearing of 0.2 eV. Each energy had a search for lower electronic states. rev-vdW-DF2's also tested for a magnet, and the other methods have spin only where it found one. Wavenumbers are with the slab held still, so by the reduced mass the stretch of a bond to one of its atoms is too low, by up to about half where that atom is much the lighter. Reactants and products are each at their lowest found, and apart, from runs that aren't among those timed here. Atoms count as bonded within 1.22 times the sum of their covalent radii plus 0.1 Å, and hollows of different stacking aren't told apart.", "search": "The learned potential PET-MAD began 18 scans and 40 guesses with the bonds half made, and refined the lowest, which it also tried at 24 other places. Another learned potential climbed from 32 copies of the lowest tops. DFT tried 4 of the lowest paths, and a lower one may exist. Moves between sites and conformers are taken to be faster than the step. One calculator jumped between all these structures, which is the likely cause of any warning on its trajectory's energy.", "known_errors": ["Against 15 barriers of small molecules on Ru, Rh, Ir and NiAl, derived from measurements (three are those of functionals that match molecular beams, one of them RPBE), the mean absolute error was 0.41 eV (46% of the mean size) in rev-vdW-DF2, 0.50 (55%) in r²SCAN+rVV10, 0.35 (39%) in optB88-vdW and 0.16 (18%) in RPBE. On average rev-vdW-DF2 put the 7 from the gas 0.56 eV (77%) too low, the 5 splittings on the surface 0.29 eV (31%) too low and the 3 recombinations 0.28 eV (22%) too high. In rev-vdW-DF2, 29 differences between them of over 0.2 eV (0.87 on average) were 58% off, and 86% had the right sign. So rev-vdW-DF2 missed our pass mark (0.2 eV and 25%, with differences under 50% off and 85% right in sign). RPBE met it. Trends between faces are barely tested. No measured case had a halogen, a precursor or a large ligand, or was on Mo or a silicide.", "A random 162 steps were searched again on PET-MAD alone, about three times as hard and from another seed. In rev-vdW-DF2 its top was over 0.1 eV lower (about 14% of a typical barrier) in 24, and that much higher in 11. Only 10 of the lower ones were converged saddles that lead to the products, and those were at most 0.5 eV lower.", "As a test of the program alone, VASP made r²SCAN+rVV10 single points on the same structures for 1099 steps of smaller fragments without spin. Its barriers differed from our DFT code's by a mean 0.004 eV (0.6% of their mean size), and by at most 0.03."], "outcome": "The top is a saddle that was converged on DFT's forces, with a negative curvature along its mode. DFT relaxations from its two sides gave the structures before and after it. Those could stop at 0.05 eV/Å, so either may be a shelf and no true minimum.", "top_above_the_reactants_eV": {"rev-vdW-DF2": 0.34, "r²SCAN+rVV10": 0.36, "optB88-vdW": 0.35, "RPBE": 0.58, "range": "0.24 eV, 59% of their mean size (0.02 eV without RPBE)"}, "reaction_energy_eV": {"rev-vdW-DF2": -0.09, "r²SCAN+rVV10": -0.28, "optB88-vdW": -0.06, "RPBE": 0.38, "range": "0.66 eV, 326% of their mean size (0.22 eV without RPBE)", "signs": "differ, but only by RPBE's"}, "rates": {"about": "By transition-state theory, at kT/h over the highest in free energy of the top and the two sides, with no tunnelling, diffusion or count of equivalent paths. Where two fragments meet, a constant is per site, and is to be multiplied by both coverages. The adsorbate's atoms vibrate harmonically on a rigid slab, with imaginary modes and those under 50 cm⁻¹ raised to that, which understates the entropy of what is loosely bound.", "°C": [200, 300, 400], "forward": {"rev-vdW-DF2_zero_point_change_to_the_top_eV": -0.12, "rev-vdW-DF2_prefactor_over_the_top_at_300_°C_per_s": "3.2e+11", "log10_rate_constant_per_s": {"rev-vdW-DF2": [9.2, 9.6, 9.9], "r²SCAN+rVV10": [9.0, 9.5, 9.8], "optB88-vdW": [9.1, 9.5, 9.8], "RPBE": [6.7, 7.5, 8.1], "range": [2.5, 2.1, 1.8], "range_without_RPBE": [0.2, 0.1, 0.1]}}, "backward": {"rev-vdW-DF2_zero_point_change_to_the_top_eV": -0.1, "rev-vdW-DF2_prefactor_over_the_top_at_300_°C_per_s": "3.0e+12", "log10_rate_constant_per_s": {"rev-vdW-DF2": [9.0, 9.6, 10.0], "r²SCAN+rVV10": [6.8, 7.8, 8.5], "optB88-vdW": [9.2, 9.8, 10.2], "RPBE": [11.4, 11.6, 11.7], "range": [4.6, 3.8, 3.2], "range_without_RPBE": [2.4, 2.0, 1.7]}}}, "in_rev-vdW-DF2": {"apart": {"CH3C(O)CH2O*": "O to 1 Cu; O to 3 Cu", "O*": "O to 3 Cu", "CH2C(O)CH2O*": "C to 1 Cu; O to 1 Cu; O to 3 Cu", "OH*": "O to 3 Cu"}, "along_the_path": {"before": {"eV_against_the_top_on_the_structures_mesh": -0.42, "parting_C1–H4_Å": 1.1, "forming_H4–O11_Å": 3.31, "bonded": "O to 1 Cu; O to 3 Cu (×2)"}, "top": {"eV_against_the_top_on_the_structures_mesh": 0.0, "parting_C1–H4_Å": 1.39, "forming_H4–O11_Å": 1.24, "bonded": "O to 1 Cu; O to 3 Cu (×2)"}, "after": {"eV_against_the_top_on_the_structures_mesh": -0.17, "parting_C1–H4_Å": 2.02, "forming_H4–O11_Å": 1.0, "bonded": "O to 1 Cu; O to 3 Cu (×2)"}}, "at_the_top": {"bonds_to_the_slab_Å": {"O6–Cu(s)": [2.0], "O10–Cu(s)": [2.0, 2.03, 2.13], "O11–Cu(s)": [1.95, 1.95, 1.99]}, "own_bonds_Å": {"C1–H4": 1.39, "C1–C5": 1.41, "C5–O6": 1.28, "C5–C7": 1.53, "C7–O10": 1.43, "H4–O11": 1.24}, "bader_charge_e": -1.65, "bader_charges_e": {"C1": -0.17, "C5": 0.76, "O6": -1.14, "C7": 0.49, "O10": -1.08, "O11": -1.04}, "work_function_eV": {"clean": 5.02, "with_it": 4.5}, "d_band_centre_of_the_bonded_atoms_when_clean_eV": -2.44, "largest_move_of_a_slab_atom_Å": 0.13, "wavenumbers_cm-1": "1138i 79 92 120 229 238 260 291 307 341 347 437 506 566 650 660 819 873 967 989 1026 1191 1222 1240 1272 1322 1405 1423 1517 2892 2956 3014 3101", "structure_Å": "C1 0.00 0.00 3.42; H2 -0.83 0.11 4.13; H3 0.80 -0.69 3.71; H4 -0.50 -0.72 2.34; C5 0.41 1.16 2.72; O6 1.49 1.18 2.03; C7 -0.52 2.37 2.67; H8 -0.06 3.16 3.30; H9 -1.50 2.11 3.10; O10 -0.70 2.87 1.35; O11 -0.78 -1.30 1.28; Cu(s) 1.80 1.57 0.10; Cu(s) -0.85 1.50 -0.10; Cu(s) -2.13 3.78 0.07; Cu(s) 0.55 3.81 0.05; Cu(s) -2.17 -0.64 0.07; Cu(s) -0.79 -2.92 0.12; Cu(s) 0.54 -0.66 -0.01"}}, "run_times": ["a search for a fragment's poses with the learned potential PET-MAD (74 atoms): 1,209 s on 16 vCPUs (Intel Xeon).", "a search for a step's saddles with the learned potential PET-MAD (75 atoms): 1,120 s on 16 vCPUs (AMD EPYC).", "rev-vdW-DF2 search for a saddle and its ends in our DFT code, with the learned potential PET-MAD choosing the steps, 2 runs (75 atoms): 541 to 833 s each on 16 vCPUs (AMD EPYC, Intel Xeon).", "rev-vdW-DF2 relaxation of a slab in our DFT code (64 atoms): 33 s on 16 vCPUs (AMD EPYC).", "rev-vdW-DF2 single point on a slab in our DFT code, with a search for lower electronic states, 3 runs (64 to 75 atoms): 22 to 346 s each on 16 vCPUs (AMD EPYC).", "r²SCAN+rVV10 single point on a slab in our DFT code, with a search for lower electronic states, 2 runs (64 to 75 atoms): 210 to 308 s each on 16 vCPUs (AMD EPYC).", "optB88-vdW single point on a slab in our DFT code, with a search for lower electronic states, 2 runs (64 to 75 atoms): 73 to 134 s each on 16 vCPUs (AMD EPYC, Intel Xeon).", "RPBE single point on a slab in our DFT code, with a search for lower electronic states, 2 runs (64 to 75 atoms): 50 to 52 s each on 16 vCPUs (AMD EPYC).", "searches for saddles and their ends with a learned potential, and not DFT (75 atoms): 19 s on one shared H100.", "rev-vdW-DF2 force constants of an adsorbate by finite differences in our DFT code, 2 runs (75 atoms): 1,453 to 1,548 s each on 16 vCPUs (Intel Xeon)."]}